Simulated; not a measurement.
{"formula": "ScCu2Si2", "space_group": "I4/mmm", "property": "core-level shift in X-ray photoemission", "of": {"line": "Si 2p", "reference": "silicon, in space group 227"}, "method": {"name": "r²SCAN without spin–orbit coupling, with a core electron lifted to the Fermi level on one atom in a supercell of 45 atoms, and the valence electrons relaxed (ΔSCF). Our own script subtracts the reference crystal's result", "program": "VASP 6.6.1, with our DFT code and pydefect 0.10.1 for a charged supercell's images", "known_error": "In our tests on 43 lines of metals it missed the measured shifts by 0.3 eV on average, and Pd's and Pt's in intermetallics were about 0.6 too high."}, "notes": ["The reference is counted from its valence band's top, so the shift is higher than it would be from its Fermi level, by up to its gap. The reference's hole is corrected for its periodic images, and that is subtracted with it.", "A positive shift is a higher binding energy than the reference's. The initial-state part is from the level's depth in the ground state, and the screening part is positive where the hole is screened less well than in the reference. Satellites, vibrations and surfaces are left out.", "The level's depth is from the crystal's own cell, and the screening part from two runs of the supercell with the same settings, with the hole and without. There the hole's atom is a species of its own, and the others may have softer PAW files.", "The reference was calculated at its measured structure."], "values": {"binding_energy_from_the_fermi_level_eV": 98.78, "binding_energy_shift_eV": -0.01, "initial_state_part_eV": 0.3, "screening_part_eV": -0.31, "counted_from": "the Fermi level", "reference_counted_from": "the valence band's top"}, "structure": {"cell": {"a": 3.803, "c": 10.018}, "sites": [["Sc", "2a", 0, 0, 0], ["Cu", "4d", 0, 0.5, 0.25], ["Si", "4e", 0, 0, 0.3864]], "relaxed_in": "r²SCAN", "starting_structure": "a calculated one from the Materials Project"}, "ground_state": {"method": "r²SCAN", "program": "our DFT code", "energy_above_hull_meV_per_atom": 0, "magnetic_order": "none"}, "run_times": {"this_property": ["Our DFT code, r²SCAN DFPT permittivity and Born charges with their ground state (2 atoms, 9×9×9 k-mesh, further k-points of its own for the field's response): 3 s on 4 vCPUs (AMD EPYC).", "pydefect, image-charge correction: 2 s on 4 vCPUs (AMD EPYC).", "Its runs, timed or not, include those on its reference."]}}